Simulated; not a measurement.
{"formula": "V5Cr5Ge6", "space_group": "Cm", "property": "relaxed structure and formation energy", "method": {"name": "r²SCAN", "program": "dft", "known_error": "On magnetic metals in our tests, it missed measured formation enthalpies by 0.08 eV per atom and volumes by 2% on average. Its competing phases and elements may have used any of our builds. Put on one zero, their energies agreed within 0.13 meV per atom in nine of ten, but about one magnetic run in fifty ended in another state."}, "notes": ["A learned potential took the relaxation's first steps, and DFT finished it. No distortion of lower symmetry was looked for, except any that an order of spins or orbitals brings, so the crystal may be unstable against one.", "The hull is built from a list of measured and predicted phases of these elements, in the same method. Most of those were relaxed by a learned potential and then loosely by DFT, which in a few left the potential's cell as it was.", "In our tests the cohesive energies of 22 transition metals missed by 0.4 eV per atom on average, and a compound carries its elements' errors in proportion.", "The states at the Fermi level are averaged over about 0.1 eV.", "A label such as V1 counts that element's sites, in the structure's order.", "The formation energy is relative to bcc V, antiferromagnetic bcc Cr and diamond Ge.", "Our list of phases has no other structure of this formula, so none was compared.", "r²SCAN puts the magnetic metals Cr, Fe and Co too low in energy beside many of their compounds, so one that has been made can seem unstable, most of all where that element is among its competing phases. In our tests, the formation energies of CoSb, Co₂P, Zr₂Co, HfCo₂, FeGe, FeSi and Cr₃Si lay about 0.1 to 0.2 eV per atom above measured ones, but those of Pt's alloys with Cr or Fe (CrPt₃, FePt, FePt₃ and Fe₃Pt) lay about as far below.", "r²SCAN can give a metal moments that are too large, or that the real one lacks, and can choose the wrong order."], "structure": {"cell": {"a": 13.693, "b": 4.845, "c": 9.66, "beta": 134.83}, "sites": [["V", "2a", 0, 0, 0], ["V", "2a", 0.1572, 0, 0.7012], ["V", "2a", 0.5009, 0, 0.5488], ["V", "4b", 0.0801, 0.2507, 0.3499], ["Cr", "2a", 0.3147, 0, 0.1695], ["Cr", "2a", 0.3515, 0, 0.7048], ["Cr", "2a", 0.658, 0, 0.1578], ["Cr", "2a", 0.8112, 0, 0.9986], ["Cr", "2a", 0.8508, 0, 0.5391], ["Ge", "2a", 0.243, 0, 0.3531], ["Ge", "2a", 0.4181, 0, 0.0266], ["Ge", "2a", 0.7392, 0, 0.6716], ["Ge", "2a", 0.919, 0, 0.3501], ["Ge", "4b", 0.0821, 0.25, 0.8545]], "relaxed_in": "r²SCAN", "before_relaxation": {"source": "a calculated one from the Alexandria database", "space_group": "Cm", "cell": {"a": 13.35, "b": 4.794, "c": 9.42, "beta": 134.87}, "sites": [["V", "2a", 0, 0, 0], ["V", "2a", 0.1516, 0, 0.6852], ["V", "2a", 0.5016, 0, 0.5369], ["V", "4b", 0.0763, 0.2495, 0.3424], ["Cr", "2a", 0.3079, 0, 0.1486], ["Cr", "2a", 0.3475, 0, 0.6847], ["Cr", "2a", 0.6524, 0, 0.1519], ["Cr", "2a", 0.8114, 0, 0.998], ["Cr", "2a", 0.8463, 0, 0.5376], ["Ge", "2a", 0.2447, 0, 0.3415], ["Ge", "2a", 0.4096, 0, 0.0063], ["Ge", "2a", 0.7441, 0, 0.6764], ["Ge", "2a", 0.906, 0, 0.339], ["Ge", "4b", 0.0795, 0.2507, 0.8471]]}}, "values": {"formation_energy_eV_per_atom": -0.211, "energy_above_hull_meV_per_atom": 6, "cohesive_energy_eV_per_atom": 4.22, "band_gap_eV": 0.0, "states_at_fermi_level_per_eV_per_atom": 0.51, "unenhanced_sommerfeld_coefficient_mJ_per_K2_per_mol_of_atoms": 1.21, "density_g_per_cm3": 6.95, "volume_Å3_per_atom": 14.2, "magnetic_order": "ferrimagnetic", "kind_of_order_is_decided_in_this_method": true, "net_moment_μB_per_formula_unit": 0.6, "dimensions_of_bonding": 3, "is_polar": true, "nearest_neighbours_Å": {"Ge–Ge": 2.42, "V–V": 2.42, "V–Ge": 2.51, "Cr–Ge": 2.55, "V–Cr": 2.58}, "neighbours": {"V1": "5 Cr (1 at 2.58, 2 at 2.87 and 2 at 3.16 Å), 6 Ge at 2.59 to 2.76 Å and 2 V at 2.98 Å", "V2 and V3": "6 Ge at 2.56 to 2.79 Å, 3 Cr (1 at 2.60 to 2.64 and 2 at 3.14 to 3.17 Å) and 4 V at 2.86 to 3.04 Å", "V4": "5 V (2 at 2.42 to 2.43 and 3 at 2.98 to 3.04 Å), 4 Ge (1 at 2.51 and 3 at 2.52 Å) and 5 Cr at 2.96 to 3.01 Å", "Cr1": "6 Ge at 2.56 to 2.73 Å, 3 V (1 at 2.60 and 2 at 2.96 Å) and 4 Cr (2 at 2.91 and 2 at 3.18 Å)", "Cr2 and Cr4": "6 Ge at 2.55 to 2.76 Å, 5 V (1 at 2.58 to 2.64 and 4 at 2.99 to 3.17 Å) and 2 Cr at 2.90 to 2.91 Å", "Cr3": "6 Ge at 2.56 to 2.77 Å, 3 Cr (1 at 2.61 and 2 at 3.18 Å) and 4 V (2 at 2.87 and 2 at 2.97 Å)", "Cr5": "6 Ge at 2.57 to 2.75 Å, 3 Cr (1 at 2.61 and 2 at 2.90 Å) and 4 V (2 at 3.00 and 2 at 3.14 Å)", "Ge1": "4 V (2 at 2.52, 1 at 2.58 and 1 at 2.59 Å) and 6 Cr at 2.56 to 2.77 Å", "Ge2 and Ge4": "5 V at 2.52 to 2.79 Å and 5 Cr at 2.55 to 2.74 Å", "Ge3": "6 V at 2.51 to 2.77 Å and 4 Cr (1 at 2.56, 1 at 2.59 and 2 at 2.76 Å)", "Ge5": "2 Ge at 2.42 Å, 3 V (1 at 2.61, 1 at 2.62 and 1 at 2.63 Å) and 5 Cr (1 at 2.61, 2 at 2.66 and 2 at 2.68 Å)"}, "lowest_mixture_of_other_formulas": [{"formula": "VCr2Ge", "space_group": "Fm-3m", "share_of_atoms": 0.625, "formation_energy_eV_per_atom": -0.179, "structure_is_by_analogy": true}, {"formula": "V5Ge3", "space_group": "I4/mcm", "share_of_atoms": 0.25, "formation_energy_eV_per_atom": -0.422, "structure_is_from": "the Materials Project"}, {"formula": "Ge", "share_of_atoms": 0.125}], "energy_above_that_mixture_meV_per_atom": 6}, "run_times": {"relaxation_and_ground_state": ["The learned potential PET-OMat, first guess at the structure, which DFT may not use (16 atoms): 10 s on 4 vCPUs (Intel Xeon).", "r²SCAN single point (16 atoms, 45 k-points, spin-polarised): 4.0 min on 4 vCPUs (Intel Xeon).", "r²SCAN single point (16 atoms, 192 k-points, spin-polarised, light settings): 7.3 min on 16 vCPUs (Intel Xeon).", "r²SCAN relaxation, 8 runs (spin-polarised): from 58 s (16 atoms, 160 k-points, 6 steps) to 4.8 min (32 atoms, 80 k-points, 10 steps) on 16 vCPUs, summing to 18 min.", "r²SCAN single point, 61 runs: from 14 s (16 atoms, 192 k-points, spin-polarised, light settings) to 3.1 min (32 atoms, 96 k-points, spin-polarised, light settings) on 16 vCPUs, summing to 51 min.", "r²SCAN single point with band energies (16 atoms, 375 k-points, bands at 276 k-points, spin-polarised): 2.9 min on 16 vCPUs (Intel Xeon).", "Together these used 21 vCPU-hours."]}}